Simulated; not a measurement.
{"formula": "Ca2Mg2As2O", "space_group": "I4/mmm", "property": "Seebeck coefficient against doping and temperature", "of": {"carriers": "holes"}, "method": {"name": "Boltzmann equation at a constant relaxation time, on HSE06's bands with spin–orbit coupling, as our own script fitted them to its levels and r²SCAN's", "program": "The DFT code and BoltzTraP2 26.3.1", "known_error": "In our only tests with gaps over 1 eV in r²SCAN, on three oxides and TiCoSb, whose gaps reach 2.2 eV, it fell short of all 14 measured coefficients, typically by a third."}, "notes": ["Each mass is that of one parabolic band with as many holes and the same conductivity or Seebeck coefficient.", "The values without an axis are for grains of all orientations side by side.", "While one sign of carrier conducts, the coefficient depends on how the relaxation time changes with energy, and not on its length. The second set of values has scattering in proportion to the density of states, which in doped crystals missed measurements by more, nearly always falling short, and sometimes had the wrong sign.", "Doping only moves the Fermi level in the static crystal's bands, which is crude at 10²¹ per cm³. Phonon drag and polarons are left out, and whether the crystal can be so doped or so heated isn't calculated.", "The remaining notes are on the crystal's structure and ground state.", "The gap in r²SCAN is typically 20 to 30% too narrow, by our tests."], "structure": {"cell": {"a": 4.208, "c": 14.993}, "sites": [["Ca", "4e", 0, 0, 0.1655], ["Mg", "4c", 0, 0.5, 0], ["As", "4e", 0, 0, 0.3698], ["O", "2a", 0, 0, 0]], "relaxed_in": "r²SCAN", "starting_structure": "a calculated one, made by putting other elements into a structure from the Materials Project or the Crystallography Open Database and relaxing it with the learned potential PET-OMat"}, "values": {"net_doping_per_cm3": [1e+18, 1e+19, 1e+20, 1e+21], "seebeck_coefficient_microvolt_per_K": {"300 K": [518, 323, 145, 64], "600 K": [635, 438, 251, 124], "900 K": [719, 521, 329, 172]}, "seebeck_coefficient_with_scattering_by_density_of_states_microvolt_per_K": {"300 K": [452, 259, 97, 22], "600 K": [553, 356, 168, 46], "900 K": [617, 420, 228, 78]}, "seebeck_coefficient_by_axis_microvolt_per_K": {"a": {"300 K": [516, 320, 143, 62], "600 K": [631, 434, 247, 117], "900 K": [711, 514, 321, 163]}, "c": {"300 K": [572, 374, 176, 89], "600 K": [691, 493, 303, 185], "900 K": [795, 597, 403, 234]}}, "conductivity_over_relaxation_time_1e18_per_ohm_m_s": {"300 K": [0.047, 0.46, 4.2, 33], "600 K": [0.039, 0.39, 3.8, 33], "900 K": [0.035, 0.35, 3.4, 32]}, "conductivity_over_relaxation_time_by_axis_1e18_per_ohm_m_s": {"a": {"300 K": [0.067, 0.66, 6.0, 45], "600 K": [0.055, 0.55, 5.2, 44], "900 K": [0.048, 0.48, 4.7, 41]}, "c": {"300 K": [0.0063, 0.065, 0.76, 8.0], "600 K": [0.0079, 0.079, 0.82, 10], "900 K": [0.0097, 0.098, 1.0, 12]}}, "undoped_seebeck_coefficient_microvolt_per_K": {"900 K": -456}, "undoped_seebeck_coefficient_with_scattering_by_density_of_states_microvolt_per_K": {"900 K": -911}, "undoped_seebeck_coefficient_by_axis_microvolt_per_K": {"a": {"900 K": -475}, "c": {"900 K": -182}}, "undoped_conductivity_over_relaxation_time_1e18_per_ohm_m_s": {"900 K": 0.00026}, "undoped_conductivity_over_relaxation_time_by_axis_1e18_per_ohm_m_s": {"a": {"900 K": 0.00037}, "c": {"900 K": 5.1e-05}}, "undoped_carriers_of_each_sign_per_cm3": {"900 K": 1900000000000000.0}, "fermi_level_below_the_valence_band_top_eV": {"300 K": [-0.09, -0.03, 0.05, 0.22], "600 K": [-0.24, -0.12, 0.01, 0.2], "900 K": [-0.43, -0.25, -0.06, 0.17]}, "conductivity_mass_in_electron_masses": {"300 K": [0.6, 0.61, 0.66, 0.86], "600 K": [0.72, 0.72, 0.75, 0.87], "900 K": [0.8, 0.8, 0.82, 0.89]}, "seebeck_mass_in_electron_masses": {"300 K": [1.2, 1.2, 1.3, 2.2], "600 K": [1.5, 1.5, 1.6, 2.4], "900 K": [1.9, 1.9, 2.0, 2.5]}, "highest_power_factor_over_relaxation_time_1e10_W_per_m_K2_s": {"300 K": 13, "600 K": 50, "900 K": 93}, "doping_at_that_power_factor_per_cm3": {"300 K": 1e+21, "600 K": 1e+21, "900 K": 1e+21}, "seebeck_coefficient_at_that_power_factor_microvolt_per_K": {"300 K": 64, "600 K": 124, "900 K": 172}, "with_a_coefficient_of_at_least_100_microvolt_per_K": {"highest_power_factor_over_relaxation_time_1e10_W_per_m_K2_s": {"300 K": 9.0}, "doping_at_that_power_factor_per_cm3": {"300 K": 1e+20}, "seebeck_coefficient_at_that_power_factor_microvolt_per_K": {"300 K": 140}}, "gap_of_these_bands_eV": 1.66}, "ground_state": {"method": "r²SCAN", "program": "dft", "energy_above_hull_meV_per_atom": 12, "magnetic_order": "none"}, "notes_on_the_results": {"notes": ["The bands are r²SCAN's, corrected by a fit to HSE06's own levels at 42 k-points. Near the edges the fit misses a point that is left out of it by about 4 meV, on average.", "The bands have a gap of 1.66 eV, against a gap of 1.34 eV in r²SCAN with spin–orbit coupling.", "Within 0.3 eV of their top, the valence bands have maxima at Γ (one valley), at Γ (one valley, 0.03 eV lower), at Γ (one valley, 0.14 eV lower) and at Γ (one valley, 0.28 eV lower).", "The sums count the calculated bands' states within 1.2 eV of the band edges, with BoltzTraP2's limit on the Fermi function's argument (fd._FD_XMAX) set to 60. For the second set, our script finds the mean squared velocity at each energy in bins of 0.005 meV, on up to eight randomly shifted k-meshes.", "BoltzTraP2 interpolated the bands from 152 k-points that symmetry leaves distinct, and misses further points near the edges by about 1 meV. As a check, the sums were repeated with those further points in the interpolation, with other random shifts. That changes the given tables of Seebeck coefficients and conductivities by 3% or less, with a coefficient's size taken as at least 86 μV/K and at most 500.", "The undoped values hang on the gap, and the coefficient above all on the assumption that electrons and holes have the same relaxation time. At 900 K they hold only for a perfect crystal, since a real one's defects can outnumber so few carriers. At 300 and 600 K so few carriers cross the gap that they aren't given.", "The highest power factor is sought among the dopings of 10¹⁷ to 10²¹ per cm³ that give the coefficient the carriers' own sign, and leave the Fermi level within 0.5 eV of the gap. At 300, 600 and 900 K it is still rising at one of those limits. At 300 K its coefficient is under 100 μV/K in size, so the carriers' own conduction of heat would leave a poor thermoelectric."]}, "run_times": {"this_property": ["r²SCAN+SOC single point with band energies, 3 runs (7 atoms, 64 k-points): from 8 s (bands at 48 k-points) to 10 s (bands at 46 k-points) on 16 vCPUs (AMD EPYC), summing to 28 s.", "r²SCAN+SOC single point with band energies, 3 runs (7 atoms, 64 k-points): from 10 s (bands at 5 k-points) to 13 s (bands at 12 k-points) on 4 vCPUs (AMD EPYC), summing to 34 s.", "Gaussian-process model of a hybrid's correction to the bands, 3 runs: 1 to 2 s each on 4 vCPUs (Intel Xeon), summing to 4 s.", "HSE06+SOC single point with band energies, 2 runs (7 atoms, 75 k-points, light settings): 47 s (bands at 12 k-points) and 50 s (bands at 18 k-points) on 16 vCPUs (AMD EPYC).", "BoltzTraP2, band interpolation and Boltzmann transport, 2 runs (7 atoms, 7 bands): 12 s (152 irreducible k-points) and 12 s (172 irreducible k-points) on 4 vCPUs (Intel Xeon).", "BoltzTraP2, band interpolation and search for valleys (7 atoms, 7 bands, 152 irreducible k-points): 3 s on 4 vCPUs (Intel Xeon).", "Together these used 38 vCPU-minutes."]}}